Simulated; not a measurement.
{"material": "P6₃/mmc Mo₂GaC(10-12) on P4/mmm BaNb₄O₆(001)", "family": "joints between two conductors", "design": {"substrate": "BaNb4O6", "film": "Mo2GaC", "fit": 1}, "method": "One abrupt interface between two stoichiometric slabs in vacuum, at 0 K, with the film strained to the substrate. Indices are on the axes of each space group's standard setting. Each crystal was relaxed beforehand in r²SCAN+rVV10 in VASP. The learned potential PET-MAD ranked its faces and endings, and with D3 chose the arrangement, and but for magnetic metals and some other magnets set the film's thinning and inner displacements and each slab's far face, which DFT holds as they are. r²SCAN+rVV10 in our DFT code (PAW, 480 eV, dipole correction) relaxed up to 6 Å on each side of the interface, and the same atoms of each slab alone, for up to three pairs of endings. The values are those of the pair with the highest work of separation less the cost of its two cuts, which is the potential's less what the bare slabs gain in DFT.", "check_against_measurements": {"summary": "The works were compared with published values for 30 pairs. The 6 pairs of solid elements, whose values rest on estimated surface energies, were 0.27 J/m² off (root mean square), but the 24 of a metal on a carbide, nitride or boride, mostly measured as liquid drops and then raised by 28% (the median by which the solid metals' calculated surface energies exceed their liquids' measured surface tensions), were 1.3 J/m² too high on average, and their differences hardly beat predicting none (1.15 against 1.26 J/m²). The work functions of 41 faces, nearly all of elements, were 0.31 eV off, and 0.11 eV too low on average. Works between other compounds, and the distance, are unchecked. About a fifth of the library was added after this comparison: most of its magnets, ordered alloys and semimetals, every crystal of over 24 atoms, and those with Pr, Nd or a noble gas.", "properties": {"work of separation": {"bar": "missed, with an error in a change of 1.18 J/m², against a bar of 0.45 and 1.44 for predicting no change", "least_change_taken_as_resolved": "1.45 J/m²"}, "contact potential": {"bar": "missed, with an error in a change of 0.41 eV, against a bar of 0.30 and 0.82 for predicting no change", "least_change_taken_as_resolved": "0.45 eV"}}}, "warnings": ["Nothing tests how far the two crystals would react in time, or whether this interface could be grown. Other faces, endings or oxygen contents can give very different values."], "substrate": {"formula": "BaNb4O6", "space_group": "P4/mmm", "lattice_lengths_A": [4.181, 4.181, 8.195], "face": "(001)", "cells_in_the_ending": 1, "outer_planes_before_relaxing": "NbO₂, Nb₂O at 2.1 Å", "on_the_relaxed_bare_face": "each element's outermost atom lies at a depth of 0.0 Å for O, 0.1 Å for Nb and 6.2 Å for Ba", "bare_work_function_eV": 3.14}, "film": {"formula": "Mo2GaC", "space_group": "P6_3/mmc", "lattice_lengths_A": [3.046, 3.046, 13.104], "face": "(10-12)", "cells_in_the_ending": 1, "outer_planes_before_relaxing": "Mo, MoGa at 0.8 Å, C₂ at 1.2 Å, MoGa at 1.6 Å (the cut goes through a plane of Mo₂, and leaves it partly filled, with Mo)", "on_the_relaxed_bare_face": "each element's outermost atom lies at a depth of 0.0 Å for Mo, 0.6 Å for Ga and 0.7 Å for C", "note": "The lattice lengths are the unstrained crystal's, and the bare levels the strained film's.", "bare_work_function_eV": 4.04}, "fit": "2 cells of Mo₂GaC(10-12) on 5 of BaNb₄O₆(001), with [1-210] along [110], in 87.4 Å² and 190 atoms; the film is strained by +4.6% and −2.9% in the plane and −0.7% along its normal", "values": {"work_of_separation_J_per_m2": 1.84, "shortest_distance_across_A": 2.03, "contact_potential_eV": 0.9}, "standard_errors": {}, "definitions": {"work_of_separation_J_per_m2": "The energy to part the interface into two relaxed slabs, with the film still strained.", "shortest_distance_across_A": "The shortest distance between an atom of the substrate and one of the film.", "contact_potential_eV": "The film's work function less the substrate's, on the bare faces that join."}, "search": ["the learned potential PET-MAD, with D3's dispersion, relaxed 48 placings of 6 pairs of endings, and has a work of separation of 1.97 J/m² for this one", "BaNb₄O₆ ends, before relaxing and in one cell of its face, in NbO₂, Nb₂O at 2.1 Å", "Mo₂GaC ends, before relaxing and in one cell of its face, in Mo, MoGa at 0.8 Å, C₂ at 1.2 Å, MoGa at 1.6 Å (the cut goes through a plane of Mo₂, and leaves it partly filled, with Mo)"], "other_endings": ["in the same DFT with Mo₂GaC ending in Mo, MoGa at 0.9 Å, C₂ at 1.3 Å, MoGa at 1.6 Å (the cut goes through a plane of Mo₂, and leaves it partly filled, with Mo), which ranks 0.07 J/m² behind: contact potential +0.93 eV and work of separation 1.61 J/m², with a bare work function of 4.06 eV for Mo₂GaC and Mo–O nearest across (its joined cell's furthest atom, of Mo, moved 0.53 Å)", "in the same DFT with Mo₂GaC ending in MoGa, C₂ at 0.4 Å, MoGa at 0.8 Å, Mo₂ at 1.6 Å, which ranks 0.21 J/m² behind: contact potential +1.49 eV and work of separation 1.67 J/m², with a bare work function of 4.63 eV for Mo₂GaC and C–Nb nearest across (its joined cell's furthest atom, of Nb, moved 0.87 Å)"], "bonding": "shortest distance across 2.03 Å (Mo–O, the film's atom first); contacts within 1.17 times their covalent radii and 0.7 Å of both atoms' shortest: Mo–O 4.6 per nm² at 2.03–2.24 Å, C–Nb 1.1 per nm² at 2.32 Å, Mo–Nb 2.3 per nm² at 2.67 Å, Ga–Nb 3.4 per nm² at 2.69–2.99 Å", "structure": {"cell_A": [[4.181, 4.181, 0.0], [-12.543, 8.362, 0.0], [0.0, 0.0, 40.96]], "symbols": "Ba O O O Nb Nb Nb O Nb O O Ba O O O Nb Nb Nb O Nb O O Ba O O O Nb Nb Nb O Nb O O Ba O O O Nb Nb Nb O Nb O O Ba O O O Nb Nb Nb O Nb O O Ba O O O Nb Nb Nb O Nb O O Ba O O O Nb Nb Nb O Nb O O Ba O O O Nb Nb Nb O Nb O O Ba O O O Nb Nb Nb O Nb O O Ba O O O Nb Nb Nb O Nb O O Mo Ga Mo C C Mo Ga Mo Mo Ga Mo C C Mo Ga Mo Mo Ga Mo C C Mo Ga Mo Mo Ga Mo C C Mo Ga Mo Mo Ga Mo C C Mo Ga Mo Mo Ga Mo C C Mo Ga Mo Mo Ga Mo C C Mo Ga Mo Mo Ga Mo C C Mo Ga Mo Mo Ga Mo C C Mo Ga Mo Mo Ga Mo C C Mo Ga Mo", "substrate_atoms": 110, "positions_from_the_learned_potential_A": [[-8.36, 8.36, 6.84], [-6.28, 10.45, 6.73], [-8.36, 10.45, 8.68], [-6.27, 8.36, 8.68], [-6.27, 10.45, 8.77], [-8.36, 10.45, 10.81], [-6.27, 8.36, 10.81], [-8.36, 8.36, 10.79], [-6.27, 10.45, 12.83], [-8.36, 10.45, 12.92], [-6.27, 8.36, 12.92], [-8.36, 8.36, 14.91], [-6.27, 10.45, 14.91], [-8.38, 10.47, 16.84], [-6.27, 8.35, 16.81], [-6.28, 10.46, 16.94], [-8.3, 10.45, 18.96], [-6.27, 8.45, 18.92], [-8.36, 8.36, 18.87], [-6.27, 10.45, 20.96], [-8.34, 10.4, 21.0], [-6.34, 8.4, 20.95], [-4.18, 4.18, 6.84], [-2.1, 6.27, 6.73], [-4.18, 6.27, 8.68], [-2.09, 4.18, 8.68], [-2.09, 6.27, 8.77], [-4.18, 6.27, 10.81], [-2.09, 4.18, 10.81], [-4.18, 4.18, 10.79], [-2.09, 6.27, 12.83], [-4.18, 6.27, 12.92], [-2.09, 4.18, 12.92], [-4.18, 4.18, 14.91], [-2.09, 6.27, 14.91], [-4.17, 6.24, 16.89], [-2.08, 4.18, 16.96], [-2.08, 6.26, 17.0], [-4.13, 6.27, 19.01], [-2.08, 4.13, 19.1], [-4.17, 4.17, 19.07], [-2.05, 6.23, 21.27], [-4.22, 6.31, 21.05], [-2.08, 4.17, 21.21], [-4.18, 8.36, 6.84], [-6.28, 6.27, 6.73], [-8.36, 6.27, 8.68], [-2.09, 8.36, 8.68], [-6.27, 6.27, 8.77], [-8.36, 6.27, 10.81], [-6.27, 4.18, 10.81], [-4.18, 8.36, 10.79], [-6.27, 6.27, 12.83], [-8.36, 6.27, 12.92], [-6.27, 4.18, 12.92], [-4.18, 8.36, 14.91], [-6.27, 6.27, 14.91], [-8.35, 6.26, 16.81], [-6.25, 4.17, 16.89], [-6.25, 6.26, 16.95], [-8.45, 6.27, 18.91], [-2.08, 8.31, 19.01], [-4.18, 8.36, 18.94], [-6.42, 6.42, 21.03], [-8.4, 6.34, 20.95], [-6.31, 4.22, 21.05], [-12.54, 8.36, 6.84], [2.09, 2.09, 6.73], [-0.0, 2.09, 8.68], [-10.45, 8.36, 8.68], [2.09, 2.09, 8.77], [-0.0, 2.09, 10.81], [-10.45, 8.36, 10.81], [-8.36, 12.54, 10.79], [2.09, 2.09, 12.83], [-0.0, 2.09, 12.92], [-10.45, 8.36, 12.92], [0.0, 0.0, 14.91], [2.09, 2.09, 14.91], [-0.0, 2.11, 16.97], [-10.48, 8.38, 16.84], [2.08, 2.11, 16.97], [-0.04, 2.08, 19.1], [-10.45, 8.3, 18.96], [-0.0, 0.0, 19.01], [-10.36, 10.36, 21.15], [0.05, 2.01, 21.23], [-10.4, 8.34, 21.0], [0.0, 4.18, 6.84], [-2.1, 2.09, 6.73], [-0.0, 6.27, 8.68], [2.09, 4.18, 8.68], [-2.09, 2.09, 8.77], [-0.0, 6.27, 10.81], [2.09, 4.18, 10.81], [-0.0, 4.18, 10.79], [-2.09, 2.09, 12.83], [0.0, 6.27, 12.92], [2.09, 4.18, 12.92], [-0.0, 4.18, 14.91], [-2.09, 2.09, 14.91], [0.0, 6.25, 16.96], [2.07, 4.18, 16.97], [-2.09, 2.09, 17.05], [0.05, 6.26, 19.1], [2.1, 4.22, 19.1], [0.0, 4.17, 19.12], [-2.09, 2.09, 21.21], [0.01, 6.26, 21.21], [2.17, 4.13, 21.23], [0.56, 1.55, 34.23], [-5.11, 9.28, 33.57], [-6.56, 4.48, 33.5], [-2.41, 6.6, 33.58], [-10.7, 8.62, 33.59], [-0.41, 6.69, 32.98], [-1.88, 1.9, 33.12], [-9.61, 7.52, 32.33], [-8.22, 12.41, 32.23], [-7.58, 5.49, 31.25], [-4.86, 4.86, 31.34], [-0.65, 6.92, 31.01], [-6.95, 11.13, 31.01], [-0.63, 4.81, 30.58], [-0.02, 2.12, 30.59], [-7.77, 7.78, 29.83], [-10.65, 8.57, 29.72], [-3.78, 7.95, 28.98], [-1.04, 7.31, 28.93], [-1.04, 5.22, 28.56], [-9.4, 7.31, 28.56], [1.07, 5.22, 28.2], [1.7, 2.49, 28.15], [-8.14, 6.06, 27.43], [-6.87, 11.06, 27.29], [-6.19, 4.13, 26.62], [-3.49, 3.5, 26.57], [0.69, 5.59, 26.1], [-5.61, 9.79, 26.12], [-1.4, 1.41, 25.69], [-11.25, 9.17, 25.82], [-6.37, 6.37, 25.09], [-9.14, 7.04, 24.75], [-2.3, 6.49, 24.27], [0.35, 5.87, 24.12], [0.3, 3.88, 23.56], [-7.94, 5.85, 23.7], [0.31, 1.81, 23.4], [-9.5, 9.51, 23.66], [-6.63, 4.55, 23.0], [2.65, 3.64, 34.23], [-7.2, 7.19, 33.57], [-4.47, 6.57, 33.5], [-4.5, 4.51, 33.58], [-8.61, 10.71, 33.59], [-2.5, 4.6, 32.98], [0.21, 3.99, 33.12], [-7.52, 9.62, 32.33], [-10.31, 10.32, 32.23], [-5.49, 7.58, 31.25], [-2.77, 6.95, 31.34], [-2.74, 4.83, 31.01], [-9.04, 9.04, 31.01], [-2.72, 2.72, 30.58], [2.07, 4.21, 30.59], [-5.68, 9.87, 29.83], [-8.56, 10.66, 29.72], [-5.87, 5.86, 28.98], [-3.14, 5.22, 28.93], [-3.13, 3.13, 28.56], [-7.31, 9.4, 28.56], [-1.02, 3.13, 28.2], [-0.39, 0.4, 28.15], [-6.05, 8.15, 27.43], [-8.96, 8.96, 27.3], [-4.12, 6.2, 26.62], [-1.4, 5.59, 26.56], [-1.41, 3.5, 26.1], [-7.71, 7.71, 26.11], [0.69, 3.5, 25.72], [-9.16, 11.26, 25.82], [-4.26, 8.45, 25.08], [-7.03, 9.14, 24.75], [-4.38, 4.39, 24.24], [-1.69, 3.83, 24.12], [-1.81, 1.81, 23.53], [-5.85, 7.94, 23.7], [2.37, 3.87, 23.41], [-7.45, 11.64, 23.62], [-4.55, 6.63, 22.99]], "relaxed_positions_A": [[-8.36, 8.36, 6.84], [-6.28, 10.45, 6.73], [-8.36, 10.45, 8.68], [-6.27, 8.36, 8.68], [-6.27, 10.45, 8.77], [-8.36, 10.45, 10.81], [-6.27, 8.36, 10.81], [-8.36, 8.36, 10.79], [-6.27, 10.45, 12.83], [-8.36, 10.45, 12.92], [-6.27, 8.36, 12.92], [-8.36, 8.36, 14.91], [-6.27, 10.45, 14.91], [-8.38, 10.48, 16.85], [-6.27, 8.36, 16.81], [-6.28, 10.46, 16.94], [-8.34, 10.45, 18.95], [-6.26, 8.39, 18.9], [-8.36, 8.36, 18.91], [-6.29, 10.47, 21.0], [-8.33, 10.41, 21.0], [-6.32, 8.41, 20.94], [-4.18, 4.18, 6.84], [-2.1, 6.27, 6.73], [-4.18, 6.27, 8.68], [-2.09, 4.18, 8.68], [-2.09, 6.27, 8.77], [-4.18, 6.27, 10.81], [-2.09, 4.18, 10.81], [-4.18, 4.18, 10.79], [-2.09, 6.27, 12.83], [-4.18, 6.27, 12.92], [-2.09, 4.18, 12.92], [-4.18, 4.18, 14.91], [-2.09, 6.27, 14.91], [-4.17, 6.25, 16.89], [-2.08, 4.18, 16.96], [-2.08, 6.26, 17.02], [-4.18, 6.26, 19.0], [-2.09, 4.17, 19.09], [-4.18, 4.18, 19.09], [-2.02, 6.21, 21.34], [-4.17, 6.32, 21.05], [-2.08, 4.16, 21.18], [-4.18, 8.36, 6.84], [-6.28, 6.27, 6.73], [-8.36, 6.27, 8.68], [-2.09, 8.36, 8.68], [-6.27, 6.27, 8.77], [-8.36, 6.27, 10.81], [-6.27, 4.18, 10.81], [-4.18, 8.36, 10.79], [-6.27, 6.27, 12.83], [-8.36, 6.27, 12.92], [-6.27, 4.18, 12.92], [-4.18, 8.36, 14.91], [-6.27, 6.27, 14.91], [-8.36, 6.27, 16.81], [-6.25, 4.17, 16.89], [-6.26, 6.26, 16.97], [-8.39, 6.26, 18.9], [-2.08, 8.36, 19.0], [-4.17, 8.36, 18.97], [-6.43, 6.42, 21.05], [-8.41, 6.32, 20.94], [-6.32, 4.17, 21.05], [-12.54, 8.36, 6.84], [2.09, 2.09, 6.73], [-0.0, 2.09, 8.68], [-10.45, 8.36, 8.68], [2.09, 2.09, 8.77], [-0.0, 2.09, 10.81], [-10.45, 8.36, 10.81], [-8.36, 12.54, 10.79], [2.09, 2.09, 12.83], [0.0, 2.09, 12.92], [-10.45, 8.36, 12.92], [0.0, 0.0, 14.91], [2.09, 2.09, 14.91], [-0.01, 2.11, 16.97], [-10.48, 8.38, 16.85], [2.06, 2.12, 17.0], [-0.03, 2.09, 19.11], [-10.45, 8.34, 18.95], [-0.0, 0.0, 19.03], [-10.36, 10.37, 21.18], [0.05, 2.04, 21.21], [-10.41, 8.33, 21.0], [0.0, 4.18, 6.84], [-2.1, 2.09, 6.73], [-0.0, 6.27, 8.68], [2.09, 4.18, 8.68], [-2.09, 2.09, 8.77], [-0.0, 6.27, 10.81], [2.09, 4.18, 10.81], [-0.0, 4.18, 10.79], [-2.09, 2.09, 12.83], [0.0, 6.27, 12.92], [2.09, 4.18, 12.92], [0.0, 4.18, 14.91], [-2.09, 2.09, 14.91], [0.01, 6.26, 16.96], [2.07, 4.19, 16.97], [-2.09, 2.09, 17.04], [0.01, 6.27, 19.09], [2.09, 4.21, 19.11], [0.0, 4.18, 19.13], [-2.08, 2.08, 21.28], [0.02, 6.26, 21.18], [2.14, 4.13, 21.21], [0.54, 1.56, 34.22], [-5.13, 9.3, 33.56], [-6.59, 4.5, 33.49], [-2.43, 6.61, 33.58], [-10.73, 8.64, 33.58], [-0.43, 6.7, 32.98], [-1.9, 1.92, 33.12], [-9.63, 7.54, 32.33], [-8.24, 12.43, 32.22], [-7.6, 5.51, 31.24], [-4.88, 4.88, 31.34], [-0.67, 6.94, 31.0], [-6.97, 11.15, 31.01], [-0.65, 4.83, 30.57], [-0.04, 2.14, 30.58], [-7.8, 7.8, 29.82], [-10.67, 8.59, 29.71], [-3.8, 7.97, 28.98], [-1.07, 7.33, 28.92], [-1.06, 5.24, 28.55], [-9.42, 7.33, 28.55], [1.04, 5.24, 28.19], [1.68, 2.51, 28.15], [-8.17, 6.09, 27.45], [-6.89, 11.07, 27.31], [-6.2, 4.11, 26.56], [-3.5, 3.5, 26.55], [0.68, 5.6, 26.08], [-5.61, 9.79, 26.16], [-1.4, 1.4, 25.76], [-11.22, 9.13, 25.72], [-6.4, 6.4, 25.11], [-9.19, 7.08, 24.81], [-2.33, 6.51, 24.21], [0.3, 5.94, 24.1], [0.27, 3.91, 23.61], [-7.98, 5.91, 23.74], [0.27, 1.85, 23.43], [-9.5, 9.5, 23.57], [-6.69, 4.61, 23.0], [2.63, 3.66, 34.22], [-7.22, 7.21, 33.56], [-4.5, 6.59, 33.49], [-4.52, 4.52, 33.58], [-8.64, 10.73, 33.58], [-2.52, 4.61, 32.98], [0.19, 4.01, 33.12], [-7.54, 9.63, 32.33], [-10.33, 10.34, 32.22], [-5.51, 7.6, 31.24], [-2.79, 6.97, 31.34], [-2.76, 4.85, 31.0], [-9.06, 9.06, 31.01], [-2.74, 2.74, 30.57], [2.05, 4.23, 30.58], [-5.7, 9.89, 29.82], [-8.58, 10.68, 29.71], [-5.89, 5.88, 28.98], [-3.16, 5.24, 28.92], [-3.15, 3.15, 28.55], [-7.33, 9.42, 28.55], [-1.05, 3.15, 28.19], [-0.41, 0.42, 28.15], [-6.09, 8.17, 27.45], [-8.98, 8.98, 27.3], [-4.11, 6.2, 26.56], [-1.41, 5.59, 26.53], [-1.42, 3.51, 26.08], [-7.71, 7.71, 26.14], [0.67, 3.52, 25.72], [-9.13, 11.23, 25.72], [-4.31, 8.5, 25.1], [-7.07, 9.19, 24.81], [-4.42, 4.42, 24.17], [-1.76, 3.88, 24.1], [-1.83, 1.83, 23.57], [-5.91, 7.98, 23.74], [2.33, 3.91, 23.43], [-7.48, 11.66, 23.47], [-4.61, 6.7, 23.0]], "largest_force_eV_per_A": 0.073}, "run_times": ["structure search with the learned potential PET-MAD and D3 (190 atoms): 354 s on 16 vCPUs (Intel Xeon).", "r²SCAN+rVV10 relaxation of a slab in our DFT code, 7 runs (80 to 190 atoms): 183 to 1,863 s each on 16 vCPUs (AMD EPYC, Intel Xeon).", "r²SCAN+rVV10 single point of a slab in our DFT code, 7 runs (80 to 190 atoms): 51 to 998 s each on 16 vCPUs (AMD EPYC, Intel Xeon)."]}